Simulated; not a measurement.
{"material": "amorphous SiO₂/largely crystalline HfO₂ with an oxide layer of 75% Ti and 25% Hg", "family": "dipole layers between amorphous silica and largely crystalline hafnia", "design": {"dopant": "Ti", "codopant": "Hg", "share": 25}, "added_cations_1e14_per_cm2": {"Hg": 1.81, "Ti": 5.44}, "method": "Learned potentials made this structure. NEP89 quenched the two films, and PET-MAD relaxed them, and then, with every mass set to 25 u, melted the middle of the stack at 5000 K, held it at 3200 K for 4.5 ps, cooled it to 1400 K in 9 ps and then to 100 K, and relaxed it. r²SCAN at 500 eV (PAW, Γ point, dipole correction) then relaxed it for up to 12 steps, towards 0.12 eV/Å. Atoms tagged 0 stayed where the potentials put them, and those tagged 2 moved as one body. The undoped stacks' and crystalline oxides' values were calculated beforehand in the DFT code, with the same PAW files. A threshold shift is the vacuum step of a blank, which is the same stack with a layer of HfO₂, less this stack's.", "check_against_measurements": "This method missed its check: for six elements, differences between mean shifts were 0.32 V off, where 0.25 was allowed and predicting no change gives 0.44. That supports a large change's direction, and not its size. The other quantities are unchecked. No measured shift was compared for Hg. Measured with Ti alone, in other stacks: about +0.25 V for 1 nm of its oxide (Maeng et al., Applied Physics Letters 96, 082905, 2010).", "limits": "There is no silicon channel, gate metal or fixed charge, and the layer was put at the interface by hand. The potentials have no explicit long-range electrostatics. PET-MAD's energies favour large dipoles more than r²SCAN's do, so it probably exaggerates differences between layers. The slab's free faces can set its gap. The melt's height is fixed by an assumed volume for each oxide, which the added thickness mostly repeats.", "note": "This is one small glass. Its step scatters from glass to glass by 0.6 to 1.2 V, depending on the layer, so only the mean of many is a prediction. A state's shares are as the DFT code divides it among the atoms, and another division would give other shares.", "zero_of_the_shifts": "The blank only adds HfO₂ to HfO₂, which should shift nothing, yet its vacuum step lies 0.26 ± 0.05 V from that of the stack with no layer, for an unknown cause. So the zero of these shifts is unsure by about that much, and those from the blank were mostly more negative than the measured ones.", "threshold_shift_of_all_cells_V": {"mean": -0.39, "standard_error": 0.068, "cells": 112, "mean_from_the_stack_with_no_layer": -0.12}, "left_out_of_the_mean_because": "the gap was under 0.2 eV", "r2SCAN": {"vacuum_step_hafnia_less_silica_eV": -1.358, "slab_gap_eV": 0.041, "highest_filled_state_shares": {"Si": 0.0, "O": 0.95, "Hf": 0.02, "Hg": 0.0, "Ti": 0.03}, "lowest_empty_state_shares": {"Si": 0.0, "O": 0.95, "Hf": 0.02, "Hg": 0.0, "Ti": 0.02}, "threshold_shift_V": 0.117, "largest_force_left_eV_per_angstrom": 0.078, "dopants": {"Hg": {"effective_coordination_number": 1.25, "oxygen_bond_angstrom": 2.152, "share_of_its_oxygens_on_Si": 0.33, "share_of_its_oxygens_on_Hf": 0.67}, "Ti": {"effective_coordination_number": 4.28, "oxygen_bond_angstrom": 1.857, "share_of_its_oxygens_on_Si": 0.29, "share_of_its_oxygens_on_Hf": 0.62}}, "Si_O_Si_bridges": 43, "oxygens_on_one_Si": 10, "O_O_bonds": 0}, "structure_from_the_learned_potentials": {"cell_angstrom": [10.5, 10.5, 29.0], "elements": "Si Si O O O O Si Si O Si Si Si O O Si O O O O O Si Si Si O Si Si O O Si Si O Si O O O O O Si Si O O O O O O O O O O O Si O Si O O O Si O O O Si O O O O O O O O Si Si O O O O O Hf Hf Hf O O O Hf O O O O O Hf O Hf O Hf O O O O Hf O O Hf O Hf Hf Hf O O Hf Hf O Hf O O O O O Hf O O O O O Hf Hf Hf O Hf O Hf O O O O O O Hf O O O O O Hf O Hf Hg Ti O O O Ti Ti O O O Ti Hg O O O Ti O O O O Ti O", "tags": "1110111010001000001010101001111100010000111001100100101001011110011001011121111112121222212121211222122211121122221211122121211222111122222211211111111111111111111111", "positions_angstrom": [[1.824, 10.338, 12.473], [8.124, 1.034, 9.292], [2.005, 5.786, 9.642], [2.651, 1.291, 7.273], [2.845, 9.142, 13.018], [5.622, 5.875, 15.661], [3.953, 8.168, 12.274], [8.625, 1.405, 6.164], [5.447, 4.94, 13.141], [2.862, 2.906, 7.204], [1.826, 6.92, 8.557], [10.411, 3.842, 6.114], [2.93, 4.187, 13.52], [6.499, 3.457, 7.437], [7.624, 4.631, 7.481], [4.256, 3.054, 6.282], [7.015, 5.874, 6.658], [8.949, 10.359, 5.741], [5.525, 8.612, 12.369], [7.37, 8.236, 5.616], [9.177, 0.031, 12.077], [3.783, 0.12, 7.311], [2.676, 4.361, 10.007], [3.461, 9.398, 6.28], [7.041, 8.209, 11.861], [7.291, 8.768, 8.822], [8.755, 1.414, 7.807], [2.094, 9.655, 16.146], [5.707, 10.226, 16.012], [7.999, 3.805, 10.221], [8.174, 9.263, 12.311], [3.946, 5.096, 12.635], [2.096, 7.242, 5.411], [6.136, 8.044, 7.932], [7.091, 1.838, 5.678], [2.149, 0.997, 13.597], [9.135, 4.276, 7.027], [0.604, 6.722, 5.898], [6.324, 7.329, 6.468], [3.176, 3.6, 8.662], [1.547, 3.505, 10.742], [0.219, 10.052, 12.451], [7.362, 2.364, 9.802], [7.843, 4.937, 9.045], [9.776, 2.42, 5.532], [7.232, 8.042, 10.25], [1.567, 8.416, 9.199], [1.421, 3.504, 6.697], [3.222, 7.095, 7.734], [7.338, 6.783, 12.51], [3.409, 7.758, 6.255], [8.639, 8.682, 7.863], [7.014, 5.225, 12.817], [4.869, 7.239, 5.747], [3.644, 8.243, 10.692], [10.0, 7.893, 5.633], [8.78, 8.806, 6.214], [2.236, 10.474, 10.89], [7.026, 10.352, 9.07], [7.253, 4.365, 11.491], [0.192, 3.894, 11.574], [3.872, 4.652, 11.06], [0.367, 3.01, 12.936], [5.224, 0.85, 7.086], [3.758, 9.966, 8.772], [10.435, 5.443, 11.88], [9.529, 3.419, 10.55], [0.204, 5.249, 5.277], [0.657, 6.54, 7.515], [2.767, 9.314, 9.864], [5.748, 2.313, 6.565], [9.122, 0.486, 10.485], [3.815, 2.42, 19.637], [5.878, 4.708, 17.946], [8.011, 2.448, 23.717], [0.66, 4.405, 15.223], [7.557, 5.95, 18.417], [4.689, 4.308, 19.47], [4.874, 7.728, 19.629], [0.992, 7.917, 18.018], [0.231, 3.075, 17.784], [2.761, 5.952, 23.711], [10.168, 7.607, 19.56], [10.452, 2.45, 23.66], [6.119, 7.574, 17.986], [8.013, 5.946, 23.712], [2.754, 9.451, 23.715], [10.406, 7.703, 21.703], [9.157, 7.699, 23.29], [9.043, 9.372, 19.891], [6.57, 9.447, 22.19], [1.148, 2.522, 20.063], [9.158, 0.696, 23.292], [8.46, 0.656, 18.224], [7.684, 4.194, 21.9], [5.131, 8.748, 15.637], [8.669, 7.703, 18.056], [3.904, 0.698, 23.29], [5.156, 0.697, 21.705], [7.686, 0.695, 21.904], [2.136, 2.342, 18.234], [5.157, 7.696, 21.703], [3.904, 7.7, 23.287], [3.907, 4.199, 23.292], [10.063, 0.668, 19.644], [6.329, 9.424, 20.031], [1.074, 5.97, 20.067], [1.321, 5.952, 22.184], [7.576, 9.334, 18.449], [6.246, 6.011, 20.102], [6.571, 5.946, 22.189], [7.685, 7.699, 21.902], [5.156, 4.198, 21.707], [10.408, 0.698, 21.704], [1.066, 9.399, 20.103], [10.453, 5.951, 23.657], [2.197, 6.135, 18.096], [0.241, 5.467, 17.79], [2.947, 4.219, 18.128], [2.434, 7.703, 21.896], [2.436, 0.702, 21.898], [3.76, 9.553, 19.872], [6.57, 2.444, 22.19], [6.79, 4.223, 15.751], [1.318, 9.452, 22.185], [2.144, 2.221, 15.911], [4.849, 0.694, 19.428], [10.449, 9.452, 23.659], [1.321, 2.451, 22.187], [2.759, 2.451, 23.716], [8.913, 2.818, 15.693], [7.203, 10.488, 15.457], [8.45, 4.044, 18.443], [8.304, 5.383, 16.498], [5.195, 9.447, 23.658], [9.158, 4.196, 23.287], [5.201, 2.447, 23.664], [5.203, 5.951, 23.663], [8.006, 9.448, 23.723], [2.435, 4.201, 21.9], [3.696, 6.049, 19.682], [10.188, 4.186, 19.572], [10.407, 4.197, 21.702], [2.236, 9.524, 18.398], [0.906, 7.974, 15.411], [7.652, 2.354, 18.559], [8.69, 1.145, 13.124], [6.516, 2.623, 14.406], [6.75, 2.529, 17.032], [9.879, 4.214, 16.558], [4.681, 7.154, 16.421], [2.994, 6.414, 16.218], [6.331, 2.269, 19.882], [3.608, 6.685, 12.806], [1.594, 3.208, 14.264], [10.41, 6.462, 13.652], [5.854, 10.379, 17.671], [3.404, 0.714, 17.87], [9.096, 2.387, 20.014], [2.83, 0.61, 15.391], [7.878, 4.829, 14.074], [8.984, 5.956, 19.915], [3.574, 7.897, 18.036], [0.899, 0.581, 18.181], [7.87, 1.615, 14.734], [4.608, 0.738, 15.369]]}, "structure_after_r2SCAN": {"cell_angstrom": [10.5, 10.5, 29.0], "elements": "Si Si O O O O Si Si O Si Si Si O O Si O O O O O Si Si Si O Si Si O O Si Si O Si O O O O O Si Si O O O O O O O O O O O Si O Si O O O Si O O O Si O O O O O O O O Si Si O O O O O Hf Hf Hf O O O Hf O O O O O Hf O Hf O Hf O O O O Hf O O Hf O Hf Hf Hf O O Hf Hf O Hf O O O O O Hf O O O O O Hf Hf Hf O Hf O Hf O O O O O O Hf O O O O O Hf O Hf Hg Ti O O O Ti Ti O O O Ti Hg O O O Ti O O O O Ti O", "tags": "1110111010001000001010101001111100010000111001100100101001011110011001011121111112121222212121211222122211121122221211122121211222111122222211211111111111111111111111", "positions_angstrom": [[1.88, 10.323, 12.447], [8.136, 1.02, 9.278], [2.008, 5.788, 9.651], [2.651, 1.291, 7.273], [2.916, 9.145, 13.015], [5.835, 5.891, 15.628], [4.014, 8.158, 12.254], [8.625, 1.405, 6.164], [5.503, 4.898, 13.141], [2.862, 2.906, 7.204], [1.826, 6.92, 8.557], [10.411, 3.842, 6.114], [2.984, 4.161, 13.471], [6.499, 3.457, 7.437], [7.624, 4.631, 7.481], [4.256, 3.054, 6.282], [7.015, 5.874, 6.658], [8.949, 10.359, 5.741], [5.58, 8.606, 12.364], [7.37, 8.236, 5.616], [9.24, -0.014, 12.015], [3.783, 0.12, 7.311], [2.706, 4.374, 9.995], [3.461, 9.398, 6.28], [7.092, 8.186, 11.854], [7.291, 8.768, 8.822], [8.755, 1.414, 7.807], [2.307, 9.626, 16.154], [5.868, 10.23, 16.009], [8.036, 3.786, 10.191], [8.239, 9.232, 12.307], [4.011, 5.088, 12.603], [2.096, 7.242, 5.411], [6.136, 8.044, 7.932], [7.091, 1.838, 5.678], [2.223, 0.994, 13.567], [9.135, 4.276, 7.027], [0.604, 6.722, 5.898], [6.324, 7.329, 6.468], [3.176, 3.6, 8.662], [1.606, 3.482, 10.734], [0.277, 10.035, 12.441], [7.384, 2.346, 9.807], [7.843, 4.937, 9.045], [9.776, 2.42, 5.532], [7.266, 8.032, 10.249], [1.572, 8.406, 9.224], [1.421, 3.504, 6.697], [3.222, 7.095, 7.734], [7.377, 6.758, 12.516], [3.409, 7.758, 6.255], [8.639, 8.682, 7.863], [7.067, 5.197, 12.786], [4.869, 7.239, 5.747], [3.679, 8.234, 10.685], [10.0, 7.893, 5.633], [8.78, 8.806, 6.214], [2.284, 10.471, 10.881], [7.026, 10.352, 9.07], [7.303, 4.331, 11.477], [0.236, 3.849, 11.528], [3.918, 4.673, 11.034], [0.429, 2.949, 12.892], [5.224, 0.85, 7.086], [3.758, 9.966, 8.772], [10.455, 5.389, 11.839], [9.57, 3.389, 10.506], [0.204, 5.249, 5.277], [0.657, 6.54, 7.515], [2.788, 9.297, 9.855], [5.748, 2.313, 6.565], [9.165, 0.446, 10.441], [4.047, 2.368, 19.667], [6.115, 4.603, 17.913], [8.252, 2.393, 23.697], [0.717, 4.318, 15.145], [7.796, 5.923, 18.404], [4.924, 4.234, 19.503], [5.098, 7.686, 19.627], [1.201, 7.786, 18.018], [0.518, 3.137, 17.753], [3.002, 5.897, 23.69], [10.386, 7.595, 19.573], [10.693, 2.396, 23.64], [6.325, 7.508, 17.951], [8.254, 5.891, 23.692], [2.995, 9.396, 23.694], [10.647, 7.648, 21.683], [9.398, 7.645, 23.269], [9.245, 9.35, 19.859], [6.811, 9.392, 22.169], [1.364, 2.469, 20.022], [9.399, 0.642, 23.272], [8.656, 0.649, 18.208], [7.924, 4.139, 21.88], [5.323, 8.748, 15.62], [8.888, 7.664, 18.048], [4.145, 0.644, 23.27], [5.398, 0.643, 21.685], [7.927, 0.64, 21.883], [2.411, 2.294, 18.233], [5.398, 7.642, 21.683], [4.146, 7.646, 23.266], [4.148, 4.145, 23.271], [10.296, 0.62, 19.638], [6.549, 9.37, 19.994], [1.294, 5.895, 20.02], [1.562, 5.898, 22.163], [7.794, 9.304, 18.42], [6.489, 5.937, 20.05], [6.812, 5.892, 22.168], [7.926, 7.644, 21.881], [5.398, 4.143, 21.686], [10.649, 0.644, 21.684], [1.268, 9.37, 20.047], [10.694, 5.897, 23.637], [2.484, 6.074, 18.123], [0.517, 5.305, 17.724], [3.232, 4.157, 18.122], [2.676, 7.648, 21.875], [2.677, 0.647, 21.878], [3.966, 9.483, 19.861], [6.811, 2.39, 22.17], [6.922, 4.218, 15.711], [1.559, 9.397, 22.164], [2.316, 2.17, 15.882], [5.058, 0.619, 19.458], [10.69, 9.397, 23.639], [1.562, 2.396, 22.166], [3.0, 2.396, 23.695], [9.016, 2.715, 15.745], [7.372, 10.489, 15.454], [8.713, 4.006, 18.373], [8.488, 5.357, 16.446], [5.436, 9.392, 23.637], [9.399, 4.141, 23.267], [5.442, 2.392, 23.643], [5.444, 5.896, 23.643], [8.247, 9.393, 23.702], [2.676, 4.146, 21.88], [3.944, 5.992, 19.678], [10.423, 4.154, 19.584], [10.648, 4.142, 21.681], [2.445, 9.472, 18.355], [1.136, 7.98, 15.304], [7.899, 2.332, 18.603], [8.764, 1.14, 13.037], [6.62, 2.566, 14.464], [6.844, 2.594, 17.069], [9.968, 4.163, 16.465], [4.906, 7.16, 16.417], [3.242, 6.357, 16.24], [6.564, 2.251, 19.872], [3.675, 6.676, 12.804], [1.687, 3.126, 14.184], [10.674, 6.466, 13.532], [6.058, 10.351, 17.66], [3.62, 0.656, 17.914], [9.305, 2.358, 19.985], [2.974, 0.579, 15.319], [7.951, 4.741, 14.023], [9.228, 5.906, 19.867], [3.788, 7.858, 18.032], [1.091, 0.578, 18.136], [8.014, 1.556, 14.656], [4.766, 0.724, 15.36]]}, "run_times": ["melt and quench of 2 cells with the learned potential PET-MAD, 64 runs (166 atoms): 3,304 to 5,383 s each on 4 vCPUs (AMD EPYC, Intel Xeon).", "r²SCAN relaxation, 123 runs (166 atoms): 114 to 1,283 s each on 16 vCPUs (AMD EPYC, Intel Xeon).", "HSE06 single point, 4 runs (166 atoms): 434 to 530 s each on 16 vCPUs (AMD EPYC)."]}